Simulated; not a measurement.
{"formula": "Y5Zr", "space_group": "Amm2", "property": "magnetic ground state among collinear orders", "method": {"name": "r²SCAN", "program": "dft", "known_error": "On metals with no moment on V to Ni or in an f shell in our tests, it told rightly whether a magnet has a net moment or is an antiferromagnet in 4 of 7, gave moments to 7 of 18 that have no magnetic order, and made weak magnets' moments several times too large. Its competing phases and elements may have used any of our builds. Put on one zero, their energies agreed within 0.13 meV per atom in nine of ten, but about one magnetic run in fifty ended in another state."}, "notes": ["The moments are spins alone, and a site's is that within a sphere whose radius is about 0.4 of its atom's shortest bond.", "A label such as Y1 counts that element's sites, in the structure's order."], "caution": "Some of these results are doubtful; see the notes after them.", "values": {"magnetic_order": "ferromagnetic", "kind_of_order_is_decided_in_this_method": false, "net_moment_μB_per_formula_unit": 2.54, "magnetisation_T": 0.16, "site_moments_μB": {"Y1": 0.15, "Y2": 0.4, "Y3": 0.21, "Y4": 0.25, "Y5": 0.29, "Zr": 0.14}, "spin_polarisation_at_fermi_level_percent": -12, "list_of_orders": [{"order": "parallel spins", "energy_meV_per_magnetic_atom": 0}, {"order": "spins opposed in all of the Y4–Y5 pairs at 5.98 Å", "energy_meV_per_magnetic_atom": 3.3}, {"order": "no moments", "energy_meV_per_magnetic_atom": 17.8}]}, "structure": {"cell": {"a": 5.675, "b": 3.572, "c": 18.592}, "sites": [["Y", "2a", 0, 0, 0], ["Y", "2a", 0, 0, 0.3286], ["Y", "2a", 0, 0, 0.6592], ["Y", "2b", 0.5, 0, 0.213], ["Y", "2b", 0.5, 0, 0.8914], ["Zr", "2b", 0.5, 0, 0.5518]], "relaxed_in": "r²SCAN", "starting_structure": "a calculated one from the Alexandria database"}, "ground_state": {"method": "r²SCAN", "program": "dft", "energy_above_hull_meV_per_atom": 85}, "notes_on_the_results": {"notes": ["By their coarse meshes of k-points, the list's energies can be several meV off.", "The polarisation is averaged over about 0.1 eV, and is negative since it favours the minority spin.", "Another structure of this formula, one from Alexandria in space group Cm, lies 12 meV per atom below the crystal.", "The magnetic order is undecided, since the lowest states are too close to rank with confidence. One of them has opposed spins and no net moment, and the values are for another. DFT often gives a metal weak moments that the real one lacks, so this one's may not be real.", "This is the lowest state found from ten collinear starts. The list's distances and energies, per magnetic atom, are from rougher runs with fewer k-points, on the structure relaxed from parallel spins. With the full k-points, and relaxed only where that promised a gain, the best other state lies 2.2 meV per magnetic atom higher. The atoms that count as magnetic here are 4/5 of the Y."]}}